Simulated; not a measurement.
{"series": "Be in conducting carbides, on a non-metal's site", "what_changes": "the host", "about": "These values are gathered from the members' own records, and the series may have further members that aren't given here. A pair of members is compared in the methods that have both. The methods disagree on it if two put it in opposite orders, each by more than any stated margin, and it's otherwise too close to tell if one is within that margin. Signs are counted likewise. A percentage is null where the mean size is within the margin. Agreement between methods doesn't show that they're right.", "quantities": [{"quantity": "the solution energy from the guest's element, with the replaced atom going to its own pure element, in eV", "methods_and_checks": [{"for": ["TiC (C site)", "Ti₂AlC (C site)", "Ti₃SiC₂ (C site)", "Ti₃SiC₂ (Si site)", "V₂AlC (C site)", "ZrC (C site)", "NbC (C site)", "Mo₂C (C site)", "hexagonal MoC (C site)", "HfC (C site)", "TaC (C site)", "Ta₂AlC (C site)", "Ta₂C (C site)", "WC (C site)", "W₂C (C site)"], "about": "Calculated in the DFT code at 0 K, at r²SCAN's structures, which began from a learned potential's search. The other methods are single points. These solution energies haven't been checked against measurements."}, {"for": ["VC (C site)"], "about": "The other methods are single points. These solution energies haven't been checked against measurements."}], "members": [{"member": "TiC (C site)", "r²SCAN": 3.07, "PBEsol": 2.71, "RPBE": 2.63, "optB86b-vdW": 2.81}, {"member": "Ti₂AlC (C site)", "r²SCAN": 4.53, "PBEsol": 4.37, "RPBE": 4.12, "optB86b-vdW": 4.31}, {"member": "Ti₃SiC₂ (C site)", "r²SCAN": 3.85, "PBEsol": 3.66, "RPBE": 3.45, "optB86b-vdW": 3.64}, {"member": "Ti₃SiC₂ (Si site)", "r²SCAN": 1.15, "PBEsol": 1.49, "RPBE": 1.15, "optB86b-vdW": 1.3}, {"member": "VC (C site)"}, {"member": "V₂AlC (C site)", "r²SCAN": 3.29, "PBEsol": 3.29, "RPBE": 3.06, "optB86b-vdW": 3.2}, {"member": "ZrC (C site)", "r²SCAN": 3.06, "PBEsol": 2.67, "RPBE": 2.64, "optB86b-vdW": 2.8}, {"member": "NbC (C site)", "note": "Its own record lists a doubt.", "r²SCAN": 1.7, "PBEsol": 1.5, "RPBE": 1.45, "optB86b-vdW": 1.56}, {"member": "Mo₂C (C site)", "r²SCAN": 1.95, "PBEsol": 2.11, "RPBE": 1.92, "optB86b-vdW": 2.01}, {"member": "hexagonal MoC (C site)", "r²SCAN": 3.24, "PBEsol": 3.13, "RPBE": 2.93, "optB86b-vdW": 3.06}, {"member": "HfC (C site)", "r²SCAN": 3.47, "PBEsol": 3.02, "RPBE": 3.02, "optB86b-vdW": 3.14}, {"member": "TaC (C site)", "r²SCAN": 1.96, "PBEsol": 1.83, "RPBE": 1.77, "optB86b-vdW": 1.85}, {"member": "Ta₂AlC (C site)", "r²SCAN": 2.46, "PBEsol": 2.52, "RPBE": 2.32, "optB86b-vdW": 2.44}, {"member": "Ta₂C (C site)", "r²SCAN": 3.42, "PBEsol": 3.54, "RPBE": 3.3, "optB86b-vdW": 3.43}, {"member": "WC (C site)", "r²SCAN": 3.86, "PBEsol": 3.67, "RPBE": 3.5, "optB86b-vdW": 3.6}, {"member": "W₂C (C site)", "r²SCAN": 1.61, "PBEsol": 1.75, "RPBE": 1.57, "optB86b-vdW": 1.65}]}, {"quantity": "the migration barrier of the guest and a vacancy as a pair, along the easiest direction, in eV", "methods_and_checks": [{"for": ["TiC (C site)", "Ti₃SiC₂ (Si site)", "ZrC (C site)", "NbC (C site)", "hexagonal MoC (C site)", "HfC (C site)", "TaC (C site)", "WC (C site)"], "about": "Calculated in the DFT code at 0 K, at r²SCAN's structures, which began from a learned potential's search. The other methods are single points. In compounds, activation energies were on average 51% off the measured ones, and 9 of 10 were too high. That misses our mark for the values."}, {"for": ["VC (C site)"], "about": "The other methods are single points. In compounds, activation energies were on average 51% off the measured ones, and 9 of 10 were too high. That misses our mark for the values."}], "members": [{"member": "TiC (C site)", "note": "Its own record lists a doubt.", "r²SCAN": 2.32, "PBEsol": 2.14, "RPBE": 2.03, "optB86b-vdW": 2.07}, {"member": "Ti₃SiC₂ (Si site)", "r²SCAN": 0.78, "PBEsol": 0.86, "RPBE": 0.77, "optB86b-vdW": 0.81}, {"member": "VC (C site)"}, {"member": "ZrC (C site)", "r²SCAN": 2.23, "PBEsol": 2.29, "RPBE": 2.04, "optB86b-vdW": 2.31}, {"member": "NbC (C site)", "note": "Its own record lists a doubt.", "r²SCAN": 2.37, "PBEsol": 2.36, "RPBE": 2.15, "optB86b-vdW": 2.36}, {"member": "hexagonal MoC (C site)", "r²SCAN": 2.53, "PBEsol": 2.29, "RPBE": 2.21, "optB86b-vdW": 2.28}, {"member": "HfC (C site)", "r²SCAN": 2.68, "PBEsol": 2.62, "RPBE": 2.39, "optB86b-vdW": 2.65}, {"member": "TaC (C site)", "r²SCAN": 2.87, "PBEsol": 2.71, "RPBE": 2.64, "optB86b-vdW": 2.72}, {"member": "WC (C site)", "r²SCAN": 3.25, "PBEsol": 2.99, "RPBE": 2.92, "optB86b-vdW": 3.03}]}, {"quantity": "the activation energy at a fixed concentration of vacancies, in eV", "methods_and_checks": [{"for": ["TiC (C site)", "Ti₃SiC₂ (Si site)", "ZrC (C site)", "NbC (C site)", "hexagonal MoC (C site)", "HfC (C site)", "TaC (C site)", "WC (C site)"], "about": "Calculated in the DFT code at 0 K, at r²SCAN's structures, which began from a learned potential's search. The other methods are single points. In compounds, activation energies were on average 51% off the measured ones, and 9 of 10 were too high. That misses our mark for the values."}, {"for": ["VC (C site)"], "about": "The other methods are single points. In compounds, activation energies were on average 51% off the measured ones, and 9 of 10 were too high. That misses our mark for the values."}], "members": [{"member": "TiC (C site)", "note": "Its own record lists a doubt.", "r²SCAN": 1.97, "PBEsol": 2.01, "RPBE": 1.72, "optB86b-vdW": 2.0}, {"member": "Ti₃SiC₂ (Si site)", "r²SCAN": 0.79, "PBEsol": 0.86, "RPBE": 0.77, "optB86b-vdW": 0.84}, {"member": "VC (C site)"}, {"member": "ZrC (C site)", "r²SCAN": 2.16, "PBEsol": 2.22, "RPBE": 1.98, "optB86b-vdW": 2.24}, {"member": "NbC (C site)", "note": "Its own record lists a doubt.", "r²SCAN": 2.44, "PBEsol": 2.5, "RPBE": 2.28, "optB86b-vdW": 2.47}, {"member": "hexagonal MoC (C site)", "r²SCAN": 2.09, "PBEsol": 1.92, "RPBE": 1.83, "optB86b-vdW": 1.95}, {"member": "HfC (C site)", "r²SCAN": 2.59, "PBEsol": 2.54, "RPBE": 2.3, "optB86b-vdW": 2.57}, {"member": "TaC (C site)", "r²SCAN": 2.76, "PBEsol": 2.69, "RPBE": 2.59, "optB86b-vdW": 2.66}, {"member": "WC (C site)", "r²SCAN": 2.9, "PBEsol": 2.63, "RPBE": 2.59, "optB86b-vdW": 2.66}]}, {"quantity": "the binding energy of the lowest pair of the guest and a vacancy, positive where they attract, in eV", "methods_and_checks": [{"for": ["TiC (C site)", "Ti₃SiC₂ (Si site)", "ZrC (C site)", "NbC (C site)", "hexagonal MoC (C site)", "HfC (C site)", "TaC (C site)", "WC (C site)"], "about": "Calculated in the DFT code at 0 K, at r²SCAN's structures, which began from a learned potential's search. The other methods are single points. In compounds, activation energies were on average 51% off the measured ones, and 9 of 10 were too high. That misses our mark for the values."}, {"for": ["VC (C site)"], "about": "The other methods are single points. In compounds, activation energies were on average 51% off the measured ones, and 9 of 10 were too high. That misses our mark for the values."}], "members": [{"member": "TiC (C site)", "note": "Its own record lists a doubt.", "r²SCAN": 0.35, "PBEsol": 0.13, "RPBE": 0.31, "optB86b-vdW": 0.07}, {"member": "Ti₃SiC₂ (Si site)", "r²SCAN": -0.02, "PBEsol": 0.0, "RPBE": -0.01, "optB86b-vdW": -0.02}, {"member": "VC (C site)"}, {"member": "ZrC (C site)", "r²SCAN": 0.07, "PBEsol": 0.07, "RPBE": 0.06, "optB86b-vdW": 0.07}, {"member": "NbC (C site)", "note": "Its own record lists a doubt.", "r²SCAN": -0.07, "PBEsol": -0.15, "RPBE": -0.13, "optB86b-vdW": -0.11}, {"member": "hexagonal MoC (C site)", "r²SCAN": 0.45, "PBEsol": 0.37, "RPBE": 0.38, "optB86b-vdW": 0.33}, {"member": "HfC (C site)", "r²SCAN": 0.09, "PBEsol": 0.07, "RPBE": 0.09, "optB86b-vdW": 0.08}, {"member": "TaC (C site)", "r²SCAN": 0.1, "PBEsol": 0.02, "RPBE": 0.06, "optB86b-vdW": 0.06}, {"member": "WC (C site)", "r²SCAN": 0.36, "PBEsol": 0.36, "RPBE": 0.34, "optB86b-vdW": 0.37}]}]}